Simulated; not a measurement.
{"material": "amorphous Ta₀.₉La₀.₁O₂.₄ on GaN", "family": "amorphous insulators on GaN and silicon carbide", "design": {"channel": "GaN", "host": "Ta", "guest": "La", "share": 0.1, "nitrogen": 0}, "what": "one periodic stack of amorphous Ta₀.₉La₀.₁O₂.₄ and GaN(0001), with two interfaces", "formula": "Ga120La3Ta27H18N120O81", "method": "Quenched from the melt with the learned potential PET-MAD, and partly relaxed in r²SCAN with the channel's inner planes held. The barriers use this stack's line-up, HSE06 edges for the channel, and dielectric-dependent PBE0 edges for the vibrating glass. The channel is two mirrored halves, whose backs are capped with hydrogen and face each other across a gap.", "check_against_measurements": {"summary": "Barriers for holes were compared with 18 photoemission values from three groups, mostly of simple oxides on GaN. A change of insulator within one group's values was 0.63 eV off, against 1.03 eV for predicting no change, but among the metal oxides alone it was hardly better than predicting no change. Barriers for electrons failed the same check (1.6 eV off, no better than no change), and oxynitrides, the interface's own dipole and the other properties are unchecked.", "properties": {"barrier for holes": {"bar": "missed, with an error in a change of 0.63 eV, where 0.5 was allowed and predicting no change gives 1.03", "least_change_taken_as_resolved": "0.65 eV"}}, "failed": {"barrier for electrons": "an error in a change of 1.63 eV, against a bar of 0.50 and 1.60 for predicting no change"}}, "known_limit": "Against 12 measured cases on GaN and SiC, ten of this method's conduction edges were within about 0.8 eV, as often high as low. MgO's was about 3 eV too low, and that of an oxide of Al and Ti 1.5 eV too high. So a change in the barrier for electrons between insulators was no better than predicting none.", "caveats": ["By our own rule, a cell is partly crystallised if its cations' strongest Bragg peak is over half a perfect crystal's. Glassy ones have 0.15 to 0.4 of it, and some lie between.", "The hybrid's gaps of these glasses can miss those of real films by about 2 eV either way. Silica's is 9.9 eV against a measured 8.9 (Afanas'ev and Stesmans, 2000), and MgO's barriers on GaN are 2.3 eV for holes and 0.1 for electrons, against a measured 1.2 and 2.8 (Supardan and colleagues, 2019)."], "against_photoemission": "This very pair wasn't compared. In the check's Ta₂O₅ on GaN, the insulator's conduction edge over the channel's valence edge is 0.78 eV above one group's measured value, and the barrier for holes is 0.44 eV above one group's measured value. This design may miss by another amount.", "quench_ps": 13.8, "partly_crystallised": false, "strongest_bragg_peak_of_the_cations": 0.289, "barriers_ev": {"electrons": 1.47, "holes": 0.95}, "r2scan_gap_at_one_k_point_ev": 2.357, "largest_force_left_ev_angstrom": 0.092, "structure_from_learned_potential": {"lattice_angstrom": [[9.567, 5.524, 0.0], [-9.567, 5.524, 0.0], [0.0, 0.0, 46.699]], "sites_fractional": [["Ga", 0.9942, 0.4976, 0.6016], ["Ga", 0.1655, 0.8403, 0.6028], ["Ga", 0.0015, 0.0051, 0.5993], ["Ga", 0.1668, 0.3406, 0.5997], ["Ga", 0.3295, 0.6692, 0.5995], ["Ga", 0.3333, 0.1708, 0.5992], ["Ga", 0.5013, 0.503, 0.5986], ["Ga", 0.6623, 0.8366, 0.5996], ["Ga", 0.4966, 0.0019, 0.6009], ["Ga", 0.6624, 0.3364, 0.6011], ["Ga", 0.8348, 0.676, 0.6017], ["Ga", 0.8306, 0.1677, 0.5991], ["N", 0.1597, 0.6683, 0.5887], ["N", 0.3309, 0.0015, 0.5871], ["N", 0.1687, 0.1749, 0.5869], ["N", 0.3353, 0.5058, 0.5865], ["N", 0.4957, 0.8368, 0.586], ["N", 0.4996, 0.3353, 0.5858], ["N", 0.6679, 0.6725, 0.5871], ["N", 0.8315, 0.001, 0.5869], ["N", 0.6612, 0.1688, 0.5871], ["N", 0.8298, 0.5046, 0.5884], ["N", 0.0017, 0.8372, 0.5865], ["N", 0.9983, 0.335, 0.5863], ["Ga", 0.1651, 0.6672, 0.546], ["Ga", 0.3328, 0.9993, 0.5453], ["Ga", 0.1672, 0.168, 0.545], ["Ga", 0.3337, 0.5008, 0.5448], ["Ga", 0.4994, 0.8341, 0.5448], ["Ga", 0.5004, 0.3332, 0.5446], ["Ga", 0.6677, 0.6678, 0.5452], ["Ga", 0.8331, 0.9999, 0.545], ["Ga", 0.6652, 0.1668, 0.5452], ["Ga", 0.8328, 0.5008, 0.5459], ["Ga", 0.0007, 0.8333, 0.5452], ["Ga", 0.9999, 0.3338, 0.5449], ["N", 0.0, 0.5, 0.5315], ["N", 0.1667, 0.8333, 0.5315], ["N", 0.0, 0.0, 0.5315], ["N", 0.1667, 0.3333, 0.5315], ["N", 0.3333, 0.6667, 0.5315], ["N", 0.3333, 0.1667, 0.5315], ["N", 0.5, 0.5, 0.5315], ["N", 0.6667, 0.8333, 0.5315], ["N", 0.5, 0.0, 0.5315], ["N", 0.6667, 0.3333, 0.5315], ["N", 0.8333, 0.6667, 0.5315], ["N", 0.8333, 0.1667, 0.5315], ["Ga", 0.0, 0.5, 0.4896], ["Ga", 0.1667, 0.8333, 0.4896], ["Ga", 0.0, 0.0, 0.4896], ["Ga", 0.1667, 0.3333, 0.4896], ["Ga", 0.3333, 0.6667, 0.4896], ["Ga", 0.3333, 0.1667, 0.4896], ["Ga", 0.5, 0.5, 0.4896], ["Ga", 0.6667, 0.8333, 0.4896], ["Ga", 0.5, 0.0, 0.4896], ["Ga", 0.6667, 0.3333, 0.4896], ["Ga", 0.8333, 0.6667, 0.4896], ["Ga", 0.8333, 0.1667, 0.4896], ["N", 0.1667, 0.6667, 0.4759], ["N", 0.3333, 1.0, 0.4759], ["N", 0.1667, 0.1667, 0.4759], ["N", 0.3333, 0.5, 0.4759], ["N", 0.5, 0.8333, 0.4759], ["N", 0.5, 0.3333, 0.4759], ["N", 0.6667, 0.6667, 0.4759], ["N", 0.8333, 1.0, 0.4759], ["N", 0.6667, 0.1667, 0.4759], ["N", 0.8333, 0.5, 0.4759], ["N", 0.0, 0.8333, 0.4759], ["N", 1.0, 0.3333, 0.4759], ["Ga", 0.1667, 0.6667, 0.434], ["Ga", 0.3333, 1.0, 0.434], ["Ga", 0.1667, 0.1667, 0.434], ["Ga", 0.3333, 0.5, 0.434], ["Ga", 0.5, 0.8333, 0.434], ["Ga", 0.5, 0.3333, 0.434], ["Ga", 0.6667, 0.6667, 0.434], ["Ga", 0.8333, 1.0, 0.434], ["Ga", 0.6667, 0.1667, 0.434], ["Ga", 0.8333, 0.5, 0.434], ["Ga", 0.0, 0.8333, 0.434], ["Ga", 1.0, 0.3333, 0.434], ["N", 0.0, 0.5, 0.4203], ["N", 0.1667, 0.8333, 0.4203], ["N", 0.0, 0.0, 0.4203], ["N", 0.1667, 0.3333, 0.4203], ["N", 0.3333, 0.6667, 0.4203], ["N", 0.3333, 0.1667, 0.4203], ["N", 0.5, 0.5, 0.4203], ["N", 0.6667, 0.8333, 0.4203], ["N", 0.5, 0.0, 0.4203], ["N", 0.6667, 0.3333, 0.4203], ["N", 0.8333, 0.6667, 0.4203], ["N", 0.8333, 0.1667, 0.4203], ["Ga", 0.0, 0.5, 0.3784], ["Ga", 0.1667, 0.8333, 0.3784], ["Ga", 0.0, 0.0, 0.3784], ["Ga", 0.1667, 0.3333, 0.3784], ["Ga", 0.3333, 0.6667, 0.3784], ["Ga", 0.3333, 0.1667, 0.3784], ["Ga", 0.5, 0.5, 0.3784], ["Ga", 0.6667, 0.8333, 0.3784], ["Ga", 0.5, 0.0, 0.3784], ["Ga", 0.6667, 0.3333, 0.3784], ["Ga", 0.8333, 0.6667, 0.3784], ["Ga", 0.8333, 0.1667, 0.3784], ["N", 0.1667, 0.6667, 0.3646], ["N", 0.3333, 1.0, 0.3646], ["N", 0.1667, 0.1667, 0.3646], ["N", 0.3333, 0.5, 0.3646], ["N", 0.5, 0.8333, 0.3646], ["N", 0.5, 0.3333, 0.3646], ["N", 0.6667, 0.6667, 0.3646], ["N", 0.8333, 1.0, 0.3646], ["N", 0.6667, 0.1667, 0.3646], ["N", 0.8333, 0.5, 0.3646], ["N", 0.0, 0.8333, 0.3646], ["N", 1.0, 0.3333, 0.3646], ["H", 0.3333, 1.0, 0.3428], ["H", 0.1667, 0.1667, 0.3428], ["H", 0.3333, 0.5, 0.3428], ["H", 0.5, 0.8333, 0.3428], ["H", 0.6667, 0.6667, 0.3428], ["H", 0.6667, 0.1667, 0.3428], ["H", 0.8333, 0.5, 0.3428], ["H", 0.0, 0.8333, 0.3428], ["H", 1.0, 0.3333, 0.3428], ["Ga", 0.0018, 0.5038, 0.9991], ["Ga", 0.1635, 0.8341, 0.0037], ["Ga", 0.9932, 0.995, 0.9991], ["Ga", 0.1628, 0.3296, 0.0022], ["Ga", 0.3333, 0.6673, 0.0006], ["Ga", 0.3319, 0.1613, 0.9996], ["Ga", 0.5017, 0.4969, 0.0019], ["Ga", 0.6642, 0.8301, 0.0001], ["Ga", 0.498, 0.9971, 0.9997], ["Ga", 0.6748, 0.3359, 1.0], ["Ga", 0.8359, 0.6655, 0.9999], ["Ga", 0.834, 0.1695, 0.9982], ["N", 0.1678, 0.6672, 0.014], ["N", 0.3342, 0.9988, 0.0149], ["N", 0.1637, 0.1612, 0.0128], ["N", 0.3338, 0.4987, 0.0142], ["N", 0.4995, 0.8324, 0.0136], ["N", 0.5011, 0.3288, 0.0131], ["N", 0.6679, 0.6638, 0.0139], ["N", 0.8294, 0.0015, 0.0132], ["N", 0.6648, 0.1637, 0.0129], ["N", 0.837, 0.5025, 0.0146], ["N", 0.9958, 0.833, 0.0151], ["N", 0.9992, 0.3358, 0.0138], ["Ga", 0.1665, 0.6658, 0.0558], ["Ga", 0.3343, 0.0004, 0.0561], ["Ga", 0.1661, 0.165, 0.0552], ["Ga", 0.3336, 0.5001, 0.0559], ["Ga", 0.5002, 0.8335, 0.0555], ["Ga", 0.5004, 0.3323, 0.0553], ["Ga", 0.6675, 0.6666, 0.0556], ["Ga", 0.833, 0.0008, 0.055], ["Ga", 0.6667, 0.1661, 0.055], ["Ga", 0.8342, 0.5008, 0.0558], ["Ga", 0.9987, 0.8333, 0.0562], ["Ga", 0.9992, 0.3337, 0.0555], ["N", 0.0, 0.5, 0.0693], ["N", 0.1667, 0.8333, 0.0693], ["N", 0.0, 0.0, 0.0693], ["N", 0.1667, 0.3333, 0.0693], ["N", 0.3333, 0.6667, 0.0693], ["N", 0.3333, 0.1667, 0.0693], ["N", 0.5, 0.5, 0.0693], ["N", 0.6667, 0.8333, 0.0693], ["N", 0.5, 0.0, 0.0693], ["N", 0.6667, 0.3333, 0.0693], ["N", 0.8333, 0.6667, 0.0693], ["N", 0.8333, 0.1667, 0.0693], ["Ga", 0.0, 0.5, 0.1112], ["Ga", 0.1667, 0.8333, 0.1112], ["Ga", 0.0, 0.0, 0.1112], ["Ga", 0.1667, 0.3333, 0.1112], ["Ga", 0.3333, 0.6667, 0.1112], ["Ga", 0.3333, 0.1667, 0.1112], ["Ga", 0.5, 0.5, 0.1112], ["Ga", 0.6667, 0.8333, 0.1112], ["Ga", 0.5, 0.0, 0.1112], ["Ga", 0.6667, 0.3333, 0.1112], ["Ga", 0.8333, 0.6667, 0.1112], ["Ga", 0.8333, 0.1667, 0.1112], ["N", 0.1667, 0.6667, 0.1249], ["N", 0.3333, 1.0, 0.1249], ["N", 0.1667, 0.1667, 0.1249], ["N", 0.3333, 0.5, 0.1249], ["N", 0.5, 0.8333, 0.1249], ["N", 0.5, 0.3333, 0.1249], ["N", 0.6667, 0.6667, 0.1249], ["N", 0.8333, 1.0, 0.1249], ["N", 0.6667, 0.1667, 0.1249], ["N", 0.8333, 0.5, 0.1249], ["N", 0.0, 0.8333, 0.1249], ["N", 1.0, 0.3333, 0.1249], ["Ga", 0.1667, 0.6667, 0.1668], ["Ga", 0.3333, 1.0, 0.1668], ["Ga", 0.1667, 0.1667, 0.1668], ["Ga", 0.3333, 0.5, 0.1668], ["Ga", 0.5, 0.8333, 0.1668], ["Ga", 0.5, 0.3333, 0.1668], ["Ga", 0.6667, 0.6667, 0.1668], ["Ga", 0.8333, 1.0, 0.1668], ["Ga", 0.6667, 0.1667, 0.1668], ["Ga", 0.8333, 0.5, 0.1668], ["Ga", 0.0, 0.8333, 0.1668], ["Ga", 1.0, 0.3333, 0.1668], ["N", 0.0, 0.5, 0.1806], ["N", 0.1667, 0.8333, 0.1806], ["N", 0.0, 0.0, 0.1806], ["N", 0.1667, 0.3333, 0.1806], ["N", 0.3333, 0.6667, 0.1806], ["N", 0.3333, 0.1667, 0.1806], ["N", 0.5, 0.5, 0.1806], ["N", 0.6667, 0.8333, 0.1806], ["N", 0.5, 0.0, 0.1806], ["N", 0.6667, 0.3333, 0.1806], ["N", 0.8333, 0.6667, 0.1806], ["N", 0.8333, 0.1667, 0.1806], ["Ga", 0.0, 0.5, 0.2225], ["Ga", 0.1667, 0.8333, 0.2225], ["Ga", 0.0, 0.0, 0.2225], ["Ga", 0.1667, 0.3333, 0.2225], ["Ga", 0.3333, 0.6667, 0.2225], ["Ga", 0.3333, 0.1667, 0.2225], ["Ga", 0.5, 0.5, 0.2225], ["Ga", 0.6667, 0.8333, 0.2225], ["Ga", 0.5, 0.0, 0.2225], ["Ga", 0.6667, 0.3333, 0.2225], ["Ga", 0.8333, 0.6667, 0.2225], ["Ga", 0.8333, 0.1667, 0.2225], ["N", 0.1667, 0.6667, 0.2362], ["N", 0.3333, 1.0, 0.2362], ["N", 0.1667, 0.1667, 0.2362], ["N", 0.3333, 0.5, 0.2362], ["N", 0.5, 0.8333, 0.2362], ["N", 0.5, 0.3333, 0.2362], ["N", 0.6667, 0.6667, 0.2362], ["N", 0.8333, 1.0, 0.2362], ["N", 0.6667, 0.1667, 0.2362], ["N", 0.8333, 0.5, 0.2362], ["N", 0.0, 0.8333, 0.2362], ["N", 1.0, 0.3333, 0.2362], ["H", 0.3333, 1.0, 0.258], ["H", 0.1667, 0.1667, 0.258], ["H", 0.3333, 0.5, 0.258], ["H", 0.5, 0.8333, 0.258], ["H", 0.6667, 0.6667, 0.258], ["H", 0.6667, 0.1667, 0.258], ["H", 0.8333, 0.5, 0.258], ["H", 0.0, 0.8333, 0.258], ["H", 1.0, 0.3333, 0.258], ["O", 0.7161, 0.2799, 0.9108], ["O", 0.6015, 0.8214, 0.8024], ["O", 0.4666, 0.9786, 0.6422], ["O", 0.864, 0.725, 0.6404], ["Ta", 0.3275, 0.4878, 0.9466], ["O", 0.1762, 0.8857, 0.6428], ["O", 0.019, 0.3284, 0.8467], ["O", 0.7518, 0.6138, 0.782], ["Ta", 0.3196, 0.9676, 0.9399], ["Ta", 0.8338, 0.4878, 0.7728], ["Ta", 0.0378, 0.8688, 0.8238], ["O", 0.6895, 0.0043, 0.7448], ["O", 0.442, 0.5107, 0.74], ["La", 0.5411, 0.3144, 0.9303], ["Ta", 0.5049, 0.1439, 0.7874], ["O", 0.3862, 0.903, 0.6923], ["O", 0.3696, 0.1786, 0.6383], ["O", 0.8452, 0.7736, 0.8305], ["O", 0.5245, 0.4845, 0.6366], ["O", 0.9094, 0.9557, 0.6883], ["O", 0.4377, 0.1242, 0.8234], ["O", 0.6793, 0.6337, 0.9124], ["O", 0.7797, 0.5358, 0.8622], ["O", 0.9196, 0.5017, 0.806], ["Ta", 0.2196, 0.4366, 0.6754], ["O", 0.6092, 0.5423, 0.6936], ["O", 0.3463, 0.3582, 0.6809], ["O", 0.6518, 0.7909, 0.9616], ["O", 0.9395, 0.9587, 0.9615], ["O", 0.331, 0.6458, 0.9609], ["O", 0.3856, 0.085, 0.9078], ["O", 0.4124, 0.2516, 0.7771], ["Ta", 0.7325, 0.9972, 0.7835], ["O", 0.3265, 0.6869, 0.639], ["O", 0.1237, 0.524, 0.6922], ["O", 0.4822, 0.2021, 0.6863], ["O", 0.9391, 0.5473, 0.9094], ["O", 0.1732, 0.3405, 0.9625], ["O", 0.9431, 0.0619, 0.8538], ["Ta", 0.1082, 0.1245, 0.715], ["O", 0.0971, 0.9446, 0.8655], ["O", 0.176, 0.7257, 0.734], ["Ta", 0.8694, 0.3523, 0.9338], ["Ta", 0.6387, 0.5539, 0.8758], ["O", 0.731, 0.7739, 0.7309], ["O", 0.2044, 0.797, 0.9175], ["O", 0.4774, 0.4719, 0.9615], ["O", 0.0023, 0.3372, 0.9083], ["O", 0.1952, 0.331, 0.7938], ["O", 0.1167, 0.7649, 0.8341], ["O", 0.9498, 0.4615, 0.7465], ["O", 0.6172, 0.835, 0.638], ["O", 0.9457, 0.1052, 0.7337], ["O", 0.5022, 0.3694, 0.8821], ["Ta", 0.0198, 0.7004, 0.9337], ["O", 0.7137, 0.3625, 0.9617], ["O", 0.4064, 0.6237, 0.6843], ["O", 0.241, 0.2495, 0.7388], ["Ta", 0.1489, 0.3754, 0.8817], ["O", 0.8517, 0.2157, 0.9601], ["La", 0.3231, 0.1517, 0.8622], ["Ta", 0.7875, 0.0156, 0.7084], ["O", 0.8561, 0.681, 0.9597], ["O", 0.6709, 0.3121, 0.7748], ["O", 0.6142, 0.8534, 0.6938], ["O", 0.8838, 0.6334, 0.7385], ["O", 0.1815, 0.3939, 0.6378], ["O", 0.6624, 0.3333, 0.6429], ["Ta", 0.5509, 0.6581, 0.7155], ["O", 0.4457, 0.7476, 0.7377], ["O", 0.3389, 0.1344, 0.9603], ["O", 0.1226, 0.1638, 0.9008], ["O", 0.8087, 0.928, 0.9075], ["O", 0.0116, 0.7309, 0.6891], ["Ta", 0.6651, 0.692, 0.8079], ["O", 0.0019, 0.5321, 0.9597], ["O", 0.0492, 0.9437, 0.7347], ["O", 0.9548, 0.453, 0.6401], ["Ta", 0.9994, 0.5784, 0.7111], ["O", 0.8384, 0.433, 0.693], ["Ta", 0.0637, 0.2084, 0.824], ["O", 0.8047, 0.1704, 0.6373], ["Ta", 0.3449, 0.0432, 0.666], ["O", 0.1509, 0.8476, 0.9646], ["O", 0.0287, 0.8174, 0.7842], ["O", 0.0919, 0.2593, 0.6903], ["Ta", 0.4751, 0.8146, 0.6612], ["O", 0.971, 0.8257, 0.9142], ["Ta", 0.9943, 0.8679, 0.6635], ["Ta", 0.3601, 0.8496, 0.7323], ["O", 0.1973, 0.5524, 0.8738], ["O", 0.5894, 0.637, 0.846], ["Ta", 0.8014, 0.8148, 0.939], ["O", 0.7828, 0.1602, 0.6906], ["O", 0.1885, 0.0363, 0.6867], ["O", 0.492, 0.5268, 0.7956], ["O", 0.4035, 0.9935, 0.7597], ["La", 0.9961, 0.5467, 0.8546], ["Ta", 0.8089, 0.3119, 0.6603], ["Ta", 0.985, 0.9985, 0.8874], ["O", 0.024, 0.0105, 0.6375], ["Ta", 0.3561, 0.38, 0.7722], ["O", 0.6251, 0.0715, 0.7977], ["Ta", 0.9035, 0.8012, 0.7546], ["Ta", 0.5168, 0.3855, 0.669], ["O", 0.4653, 0.971, 0.9598], ["O", 0.2262, 0.2972, 0.8523], ["O", 0.3178, 0.453, 0.9079], ["O", 0.1296, 0.0716, 0.8168], ["O", 0.9041, 0.1384, 0.7981], ["O", 0.819, 0.8729, 0.7815]]}, "structure_after_r2scan": {"lattice_angstrom": [[9.567, 5.524, 0.0], [-9.567, 5.524, 0.0], [0.0, 0.0, 46.699]], "sites_fractional": [["Ga", 0.9949, 0.4956, 0.6017], ["Ga", 0.166, 0.8381, 0.6028], ["Ga", 0.0022, 0.0028, 0.6], ["Ga", 0.1675, 0.3384, 0.5997], ["Ga", 0.3304, 0.6675, 0.5996], ["Ga", 0.3341, 0.1685, 0.5994], ["Ga", 0.5024, 0.5007, 0.599], ["Ga", 0.6633, 0.8347, 0.5995], ["Ga", 0.4973, 0.9996, 0.601], ["Ga", 0.6635, 0.3339, 0.601], ["Ga", 0.8356, 0.6738, 0.6019], ["Ga", 0.8318, 0.1658, 0.5993], ["N", 0.1605, 0.6665, 0.5887], ["N", 0.3318, 0.9996, 0.5871], ["N", 0.1693, 0.1725, 0.5871], ["N", 0.3364, 0.504, 0.5866], ["N", 0.4966, 0.8352, 0.586], ["N", 0.5004, 0.333, 0.5858], ["N", 0.6686, 0.6704, 0.5872], ["N", 0.8327, 0.9993, 0.5869], ["N", 0.6623, 0.1668, 0.5871], ["N", 0.8307, 0.5026, 0.5884], ["N", 0.0024, 0.8355, 0.5865], ["N", 0.9994, 0.3335, 0.5864], ["Ga", 0.1651, 0.667, 0.546], ["Ga", 0.3329, 0.9992, 0.5454], ["Ga", 0.1672, 0.1676, 0.5452], ["Ga", 0.334, 0.5007, 0.5449], ["Ga", 0.4996, 0.834, 0.5448], ["Ga", 0.5005, 0.333, 0.5447], ["Ga", 0.6678, 0.6675, 0.5453], ["Ga", 0.8334, 0.9998, 0.5451], ["Ga", 0.6653, 0.1665, 0.5453], ["Ga", 0.8329, 0.5007, 0.546], ["Ga", 0.0007, 0.8332, 0.5454], ["Ga", 0.0, 0.3337, 0.545], ["N", 0.0, 0.5, 0.5315], ["N", 0.1667, 0.8333, 0.5315], ["N", 0.0, 0.0, 0.5315], ["N", 0.1667, 0.3333, 0.5315], ["N", 0.3333, 0.6667, 0.5315], ["N", 0.3333, 0.1667, 0.5315], ["N", 0.5, 0.5, 0.5315], ["N", 0.6667, 0.8333, 0.5315], ["N", 0.5, 0.0, 0.5315], ["N", 0.6667, 0.3333, 0.5315], ["N", 0.8333, 0.6667, 0.5315], ["N", 0.8333, 0.1667, 0.5315], ["Ga", 0.0, 0.5, 0.4896], ["Ga", 0.1667, 0.8333, 0.4896], ["Ga", 0.0, 0.0, 0.4896], ["Ga", 0.1667, 0.3333, 0.4896], ["Ga", 0.3333, 0.6667, 0.4896], ["Ga", 0.3333, 0.1667, 0.4896], ["Ga", 0.5, 0.5, 0.4896], ["Ga", 0.6667, 0.8333, 0.4896], ["Ga", 0.5, 0.0, 0.4896], ["Ga", 0.6667, 0.3333, 0.4896], ["Ga", 0.8333, 0.6667, 0.4896], ["Ga", 0.8333, 0.1667, 0.4896], ["N", 0.1667, 0.6667, 0.4759], ["N", 0.3333, 1.0, 0.4759], ["N", 0.1667, 0.1667, 0.4759], ["N", 0.3333, 0.5, 0.4759], ["N", 0.5, 0.8333, 0.4759], ["N", 0.5, 0.3333, 0.4759], ["N", 0.6667, 0.6667, 0.4759], ["N", 0.8333, 1.0, 0.4759], ["N", 0.6667, 0.1667, 0.4759], ["N", 0.8333, 0.5, 0.4759], ["N", 0.0, 0.8333, 0.4759], ["N", 1.0, 0.3333, 0.4759], ["Ga", 0.1667, 0.6667, 0.434], ["Ga", 0.3333, 1.0, 0.434], ["Ga", 0.1667, 0.1667, 0.434], ["Ga", 0.3333, 0.5, 0.434], ["Ga", 0.5, 0.8333, 0.434], ["Ga", 0.5, 0.3333, 0.434], ["Ga", 0.6667, 0.6667, 0.434], ["Ga", 0.8333, 1.0, 0.434], ["Ga", 0.6667, 0.1667, 0.434], ["Ga", 0.8333, 0.5, 0.434], ["Ga", 0.0, 0.8333, 0.434], ["Ga", 1.0, 0.3333, 0.434], ["N", 0.0, 0.5, 0.4203], ["N", 0.1667, 0.8333, 0.4203], ["N", 0.0, 0.0, 0.4203], ["N", 0.1667, 0.3333, 0.4203], ["N", 0.3333, 0.6667, 0.4203], ["N", 0.3333, 0.1667, 0.4203], ["N", 0.5, 0.5, 0.4203], ["N", 0.6667, 0.8333, 0.4203], ["N", 0.5, 0.0, 0.4203], ["N", 0.6667, 0.3333, 0.4203], ["N", 0.8333, 0.6667, 0.4203], ["N", 0.8333, 0.1667, 0.4203], ["Ga", 0.0, 0.5, 0.3784], ["Ga", 0.1667, 0.8333, 0.3784], ["Ga", 0.0, 0.0, 0.3784], ["Ga", 0.1667, 0.3333, 0.3784], ["Ga", 0.3333, 0.6667, 0.3784], ["Ga", 0.3333, 0.1667, 0.3784], ["Ga", 0.5, 0.5, 0.3784], ["Ga", 0.6667, 0.8333, 0.3784], ["Ga", 0.5, 0.0, 0.3784], ["Ga", 0.6667, 0.3333, 0.3784], ["Ga", 0.8333, 0.6667, 0.3784], ["Ga", 0.8333, 0.1667, 0.3784], ["N", 0.1667, 0.6667, 0.3646], ["N", 0.3333, 1.0, 0.3646], ["N", 0.1667, 0.1667, 0.3646], ["N", 0.3333, 0.5, 0.3646], ["N", 0.5, 0.8333, 0.3646], ["N", 0.5, 0.3333, 0.3646], ["N", 0.6667, 0.6667, 0.3646], ["N", 0.8333, 1.0, 0.3646], ["N", 0.6667, 0.1667, 0.3646], ["N", 0.8333, 0.5, 0.3646], ["N", 0.0, 0.8333, 0.3646], ["N", 1.0, 0.3333, 0.3646], ["H", 0.3333, 1.0, 0.3428], ["H", 0.1667, 0.1667, 0.3428], ["H", 0.3333, 0.5, 0.3428], ["H", 0.5, 0.8333, 0.3428], ["H", 0.6667, 0.6667, 0.3428], ["H", 0.6667, 0.1667, 0.3428], ["H", 0.8333, 0.5, 0.3428], ["H", 0.0, 0.8333, 0.3428], ["H", 1.0, 0.3333, 0.3428], ["Ga", 0.0028, 0.5032, 0.9994], ["Ga", 0.1648, 0.8344, 0.0037], ["Ga", 0.9941, 0.9942, 0.9989], ["Ga", 0.164, 0.3294, 0.002], ["Ga", 0.3343, 0.667, 0.0005], ["Ga", 0.3333, 0.1608, 0.9996], ["Ga", 0.5029, 0.4966, 0.0019], ["Ga", 0.6656, 0.8295, 0.9999], ["Ga", 0.4995, 0.9966, 1.0], ["Ga", 0.676, 0.3356, 0.9999], ["Ga", 0.8374, 0.6652, 0.9998], ["Ga", 0.8353, 0.169, 0.9983], ["N", 0.169, 0.6673, 0.014], ["N", 0.3357, 0.9985, 0.015], ["N", 0.1649, 0.1608, 0.0126], ["N", 0.3349, 0.4985, 0.0143], ["N", 0.501, 0.8316, 0.0136], ["N", 0.5023, 0.3285, 0.0132], ["N", 0.6694, 0.6636, 0.0138], ["N", 0.8305, 0.0009, 0.0131], ["N", 0.6664, 0.1637, 0.0129], ["N", 0.8381, 0.5021, 0.0146], ["N", 0.9972, 0.8328, 0.0151], ["N", 0.0006, 0.3355, 0.0138], ["Ga", 0.1666, 0.666, 0.0557], ["Ga", 0.3344, 0.0004, 0.0561], ["Ga", 0.1662, 0.165, 0.0551], ["Ga", 0.3336, 0.5001, 0.0559], ["Ga", 0.5003, 0.8334, 0.0554], ["Ga", 0.5005, 0.3322, 0.0553], ["Ga", 0.6677, 0.6666, 0.0555], ["Ga", 0.833, 0.0007, 0.0549], ["Ga", 0.6668, 0.1661, 0.055], ["Ga", 0.8342, 0.5008, 0.0557], ["Ga", 0.9987, 0.8333, 0.0561], ["Ga", 0.9994, 0.3338, 0.0554], ["N", 0.0, 0.5, 0.0693], ["N", 0.1667, 0.8333, 0.0693], ["N", 0.0, 0.0, 0.0693], ["N", 0.1667, 0.3333, 0.0693], ["N", 0.3333, 0.6667, 0.0693], ["N", 0.3333, 0.1667, 0.0693], ["N", 0.5, 0.5, 0.0693], ["N", 0.6667, 0.8333, 0.0693], ["N", 0.5, 0.0, 0.0693], ["N", 0.6667, 0.3333, 0.0693], ["N", 0.8333, 0.6667, 0.0693], ["N", 0.8333, 0.1667, 0.0693], ["Ga", 0.0, 0.5, 0.1112], ["Ga", 0.1667, 0.8333, 0.1112], ["Ga", 0.0, 0.0, 0.1112], ["Ga", 0.1667, 0.3333, 0.1112], ["Ga", 0.3333, 0.6667, 0.1112], ["Ga", 0.3333, 0.1667, 0.1112], ["Ga", 0.5, 0.5, 0.1112], ["Ga", 0.6667, 0.8333, 0.1112], ["Ga", 0.5, 0.0, 0.1112], ["Ga", 0.6667, 0.3333, 0.1112], ["Ga", 0.8333, 0.6667, 0.1112], ["Ga", 0.8333, 0.1667, 0.1112], ["N", 0.1667, 0.6667, 0.1249], ["N", 0.3333, 1.0, 0.1249], ["N", 0.1667, 0.1667, 0.1249], ["N", 0.3333, 0.5, 0.1249], ["N", 0.5, 0.8333, 0.1249], ["N", 0.5, 0.3333, 0.1249], ["N", 0.6667, 0.6667, 0.1249], ["N", 0.8333, 1.0, 0.1249], ["N", 0.6667, 0.1667, 0.1249], ["N", 0.8333, 0.5, 0.1249], ["N", 0.0, 0.8333, 0.1249], ["N", 1.0, 0.3333, 0.1249], ["Ga", 0.1667, 0.6667, 0.1668], ["Ga", 0.3333, 1.0, 0.1668], ["Ga", 0.1667, 0.1667, 0.1668], ["Ga", 0.3333, 0.5, 0.1668], ["Ga", 0.5, 0.8333, 0.1668], ["Ga", 0.5, 0.3333, 0.1668], ["Ga", 0.6667, 0.6667, 0.1668], ["Ga", 0.8333, 1.0, 0.1668], ["Ga", 0.6667, 0.1667, 0.1668], ["Ga", 0.8333, 0.5, 0.1668], ["Ga", 0.0, 0.8333, 0.1668], ["Ga", 1.0, 0.3333, 0.1668], ["N", 0.0, 0.5, 0.1806], ["N", 0.1667, 0.8333, 0.1806], ["N", 0.0, 0.0, 0.1806], ["N", 0.1667, 0.3333, 0.1806], ["N", 0.3333, 0.6667, 0.1806], ["N", 0.3333, 0.1667, 0.1806], ["N", 0.5, 0.5, 0.1806], ["N", 0.6667, 0.8333, 0.1806], ["N", 0.5, 0.0, 0.1806], ["N", 0.6667, 0.3333, 0.1806], ["N", 0.8333, 0.6667, 0.1806], ["N", 0.8333, 0.1667, 0.1806], ["Ga", 0.0, 0.5, 0.2225], ["Ga", 0.1667, 0.8333, 0.2225], ["Ga", 0.0, 0.0, 0.2225], ["Ga", 0.1667, 0.3333, 0.2225], ["Ga", 0.3333, 0.6667, 0.2225], ["Ga", 0.3333, 0.1667, 0.2225], ["Ga", 0.5, 0.5, 0.2225], ["Ga", 0.6667, 0.8333, 0.2225], ["Ga", 0.5, 0.0, 0.2225], ["Ga", 0.6667, 0.3333, 0.2225], ["Ga", 0.8333, 0.6667, 0.2225], ["Ga", 0.8333, 0.1667, 0.2225], ["N", 0.1667, 0.6667, 0.2362], ["N", 0.3333, 1.0, 0.2362], ["N", 0.1667, 0.1667, 0.2362], ["N", 0.3333, 0.5, 0.2362], ["N", 0.5, 0.8333, 0.2362], ["N", 0.5, 0.3333, 0.2362], ["N", 0.6667, 0.6667, 0.2362], ["N", 0.8333, 1.0, 0.2362], ["N", 0.6667, 0.1667, 0.2362], ["N", 0.8333, 0.5, 0.2362], ["N", 0.0, 0.8333, 0.2362], ["N", 1.0, 0.3333, 0.2362], ["H", 0.3333, 1.0, 0.258], ["H", 0.1667, 0.1667, 0.258], ["H", 0.3333, 0.5, 0.258], ["H", 0.5, 0.8333, 0.258], ["H", 0.6667, 0.6667, 0.258], ["H", 0.6667, 0.1667, 0.258], ["H", 0.8333, 0.5, 0.258], ["H", 0.0, 0.8333, 0.258], ["H", 1.0, 0.3333, 0.258], ["O", 0.7207, 0.2775, 0.9107], ["O", 0.6107, 0.8276, 0.8056], ["O", 0.4691, 0.9738, 0.6419], ["O", 0.8664, 0.718, 0.6405], ["Ta", 0.3309, 0.4883, 0.9466], ["O", 0.1781, 0.8787, 0.6428], ["O", 0.0202, 0.313, 0.8476], ["O", 0.7582, 0.6067, 0.7831], ["Ta", 0.3241, 0.9649, 0.9401], ["Ta", 0.8316, 0.476, 0.7723], ["Ta", 0.0397, 0.8602, 0.8253], ["O", 0.6909, 0.9925, 0.7449], ["O", 0.4389, 0.499, 0.7385], ["La", 0.5425, 0.312, 0.9304], ["Ta", 0.5052, 0.1357, 0.7865], ["O", 0.3879, 0.8959, 0.6921], ["O", 0.3706, 0.1726, 0.6384], ["O", 0.8473, 0.772, 0.8308], ["O", 0.5292, 0.4809, 0.6368], ["O", 0.9116, 0.9468, 0.6887], ["O", 0.4378, 0.1026, 0.8227], ["O", 0.6832, 0.6295, 0.9126], ["O", 0.7862, 0.5355, 0.8623], ["O", 0.9099, 0.4769, 0.8057], ["Ta", 0.2229, 0.4276, 0.6755], ["O", 0.6135, 0.5363, 0.6933], ["O", 0.3517, 0.3517, 0.6809], ["O", 0.6542, 0.7891, 0.9615], ["O", 0.9414, 0.9552, 0.9614], ["O", 0.333, 0.6457, 0.9609], ["O", 0.3894, 0.0824, 0.908], ["O", 0.4164, 0.2527, 0.781], ["Ta", 0.7374, 0.9936, 0.7842], ["O", 0.3274, 0.6821, 0.6389], ["O", 0.1241, 0.5131, 0.6923], ["O", 0.4863, 0.195, 0.686], ["O", 0.943, 0.5425, 0.9096], ["O", 0.177, 0.3409, 0.9624], ["O", 0.9516, 0.0513, 0.8538], ["Ta", 0.1105, 0.1137, 0.7157], ["O", 0.1085, 0.9393, 0.8662], ["O", 0.1774, 0.7176, 0.7336], ["Ta", 0.8734, 0.3495, 0.9338], ["Ta", 0.644, 0.5513, 0.8757], ["O", 0.7317, 0.7615, 0.7306], ["O", 0.2095, 0.7917, 0.9183], ["O", 0.4783, 0.4696, 0.9618], ["O", 0.0079, 0.3339, 0.9088], ["O", 0.1987, 0.3282, 0.794], ["O", 0.1046, 0.7436, 0.8345], ["O", 0.953, 0.4531, 0.7461], ["O", 0.6189, 0.8302, 0.6378], ["O", 0.9495, 0.0998, 0.7338], ["O", 0.5101, 0.3655, 0.8817], ["Ta", 0.0247, 0.696, 0.9337], ["O", 0.7159, 0.3615, 0.9617], ["O", 0.4086, 0.6166, 0.6835], ["O", 0.2442, 0.2357, 0.7399], ["Ta", 0.1542, 0.3679, 0.882], ["O", 0.8543, 0.213, 0.9603], ["La", 0.3329, 0.146, 0.8614], ["Ta", 0.7892, 0.0073, 0.7088], ["O", 0.8591, 0.6787, 0.9598], ["O", 0.6654, 0.3053, 0.7711], ["O", 0.6152, 0.8451, 0.6937], ["O", 0.8862, 0.6245, 0.7385], ["O", 0.1842, 0.3855, 0.638], ["O", 0.6647, 0.3267, 0.6425], ["Ta", 0.5523, 0.65, 0.7151], ["O", 0.4461, 0.7382, 0.7374], ["O", 0.3437, 0.1327, 0.9606], ["O", 0.1283, 0.1584, 0.901], ["O", 0.8145, 0.9235, 0.9073], ["O", 0.0119, 0.7218, 0.6891], ["Ta", 0.6668, 0.6895, 0.8079], ["O", 0.005, 0.5292, 0.9599], ["O", 0.0507, 0.9337, 0.735], ["O", 0.9556, 0.4479, 0.6401], ["Ta", 0.0015, 0.5685, 0.7113], ["O", 0.8377, 0.424, 0.6931], ["Ta", 0.0721, 0.199, 0.8244], ["O", 0.808, 0.1639, 0.6375], ["Ta", 0.3483, 0.0372, 0.6659], ["O", 0.154, 0.8479, 0.9647], ["O", 0.0315, 0.816, 0.7851], ["O", 0.0987, 0.251, 0.6907], ["Ta", 0.4769, 0.8082, 0.6612], ["O", 0.9762, 0.8224, 0.9145], ["Ta", 0.997, 0.86, 0.6639], ["Ta", 0.3614, 0.8406, 0.732], ["O", 0.1991, 0.5433, 0.8734], ["O", 0.5891, 0.6269, 0.8455], ["Ta", 0.8032, 0.8104, 0.939], ["O", 0.7844, 0.1516, 0.691], ["O", 0.1911, 0.0267, 0.6868], ["O", 0.495, 0.5336, 0.7932], ["O", 0.4064, 0.9862, 0.7593], ["La", 0.9905, 0.523, 0.8541], ["Ta", 0.8108, 0.3058, 0.6604], ["Ta", 0.9925, 0.9915, 0.8879], ["O", 0.0253, 0.0036, 0.638], ["Ta", 0.3575, 0.3755, 0.7721], ["O", 0.6415, 0.0836, 0.7965], ["Ta", 0.9056, 0.7908, 0.7552], ["Ta", 0.522, 0.3801, 0.6689], ["O", 0.4694, 0.9691, 0.9602], ["O", 0.234, 0.2923, 0.8524], ["O", 0.3235, 0.4488, 0.908], ["O", 0.1393, 0.0656, 0.8174], ["O", 0.9124, 0.127, 0.7984], ["O", 0.8123, 0.8595, 0.7804]]}, "definitions": "The barrier for holes is the channel's valence edge less the insulator's, and that for electrons is the insulator's conduction edge less the channel's. By our own rule, the glass's valence edge passes over one filled level for every 20 anions, which in oxides usually puts it 0.2 to 0.7 eV under the highest, and with nitrogen can put it further. Its conduction edge passes over up to as many empty levels that are spread over fewer than ten atoms.", "run_times": ["r²SCAN and HSE06 on the channel's crystal (4 atoms): 11 s on 16 vCPUs (Intel Xeon).", "melt, quench and vibrations of the glass with PET-MAD, 6 runs (102 atoms): 1,970 to 2,643 s each on 4 vCPUs (AMD EPYC).", "r²SCAN relaxation of the glass in the DFT code, 6 runs (102 atoms): 142 to 890 s each on 16 vCPUs (AMD EPYC, Intel Xeon).", "levels of the glass in the DFT code, once with HSE06 and twice with dielectric-dependent PBE0, 6 runs (102 atoms): 246 to 553 s each on 16 vCPUs (AMD EPYC).", "melt and quench of the insulator on the channel with PET-MAD, 10 runs (279 atoms): 1,236 to 3,667 s each on 16 vCPUs (AMD EPYC).", "r²SCAN relaxation of the stack in the DFT code, 10 runs (369 atoms): 382 to 1,884 s each on 16 vCPUs (AMD EPYC, Intel Xeon)."]}